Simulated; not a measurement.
{"formula": "Cu3ZnF8", "space_group": "P1", "property": "effective masses", "method": {"name": "r²SCAN without spin–orbit coupling or phonons, as the bare bands' conductivity masses, averaged over each edge's carriers at 300 K", "program": "The DFT code and BoltzTraP2 26.3.1"}, "notes": ["A carrier's mass is the harmonic mean over directions.", "The distance to the next band is the least at one k-point, among the states within 0.1 eV of the edge.", "The moments are held in their order, which a real crystal may have lost at 300 K. Another order, even of nearly the same energy, can halve or double a heavy mass.", "Values are capped at 50 mₑ. A heavier mass is only rough, and the interpolation's noise can make it far too light.", "The remaining notes are on the crystal's structure and ground state.", "r²SCAN can choose the wrong magnetic order, or give one to a crystal that really has none."], "caution": "Some of these results are doubtful; see the notes after them.", "structure": {"cell": {"a": 3.733, "b": 6.613, "c": 6.81, "alpha": 62.19, "beta": 87.75, "gamma": 82.53}, "sites": [["Cu", "1a", 0, 0, 0], ["Cu", "1a", 0.014, 0.7899, 0.579], ["Cu", "1a", 0.4603, 0.4783, 0.9892], ["Zn", "1a", 0.478, 0.2733, 0.5674], ["F", "1a", 0.0639, 0.7331, 0.8764], ["F", "1a", 0.415, 0.5275, 0.682], ["F", "1a", 0.4708, 0.4815, 0.2596], ["F", "1a", 0.4974, 0.0236, 0.9585], ["F", "1a", 0.5649, 0.9824, 0.5353], ["F", "1a", 0.9132, 0.3025, 0.0433], ["F", "1a", 0.985, 0.2144, 0.6696], ["F", "1a", 0.9953, 0.7992, 0.307]], "relaxed_in": "r²SCAN", "starting_structure": "a calculated one from the Alexandria database"}, "values": {"electron_mass_mₑ": 22, "electron_masses_by_direction_mₑ": {"at 2° from the normal to the bc plane": 12, "at 8° from the normal to the ab plane": 26, "at 8° from b": "over 50"}, "electron_density_of_states_mass_mₑ": 12, "effective_density_of_conduction_states_at_300_K_per_cm3": 1.1e+21, "distance_to_the_next_conduction_band_of_its_spin_eV": 0.01, "hole_mass_mₑ": 15, "hole_masses_by_direction_mₑ": {"at 3° from b": 6.0, "at 8° from the normal to the bc plane": 43, "at 9° from the normal to the ab plane": "over 50"}, "hole_density_of_states_mass_mₑ": 11, "effective_density_of_valence_states_at_300_K_per_cm3": 9.6e+20, "distance_to_the_next_valence_band_of_its_spin_eV": 0.56}, "ground_state": {"method": "r²SCAN", "program": "dft", "energy_above_hull_meV_per_atom": 75, "magnetic_order": "antiferromagnetic"}, "notes_on_the_results": {"notes": ["Electrons: 11.8 mₑ at 2° from the normal to the bc plane, 26.2 at 8° from the normal to the ab plane and 72 at 8° from b, with a harmonic mean of 21.9. Their density-of-states mass, with all bands and valleys, is 12.3 mₑ. At the edge's own wavevector, the next band of its spin lies 0.17 eV higher. Among the states within 0.1 eV of the edge, that vertical distance falls to about 0.01 eV.", "Holes: 5.95 mₑ at 3° from b, 43.2 at 8° from the normal to the bc plane and 98 at 9° from the normal to the ab plane, with a harmonic mean of 14.9. Their density-of-states mass, with all bands and valleys, is 11.3 mₑ. At the edge's own wavevector, the next band of its spin lies 0.61 eV lower. Among the states within 0.1 eV of the edge, that vertical distance falls to about 0.56 eV.", "The gap of these bands, 1.10 eV, is well under HSE06's, 4.30, but HSE06 can overstate the gaps of such compounds, so either may be the nearer.", "The magnetic cell is twice as large as the crystal's primitive cell. That folds the bands, so the next band can be the same one, brought from another wavevector.", "The remaining notes are on the crystal's structure and ground state.", "The crystal's relaxation began in space group Cm with 12 atoms in the primitive cell, and didn't keep that symmetry.", "Without a U, the gap in r²SCAN of a compound with moments on an open d shell can be several times too narrow."], "on_the_method": {"known_error": "We have no test on magnets or on bands as narrow as its electrons' and holes', whose masses depend strongly on the functional, and whose real carriers often hop as small polarons."}}, "run_times": {"this_property": ["r²SCAN single point with band energies, 4 runs (24 atoms, 150 k-points, spin-polarised): from 70 s (bands at 106 k-points) to 4.2 min (bands at 185 k-points) on 16 vCPUs (Intel Xeon), summing to 10 min.", "BoltzTraP2, band interpolation and Boltzmann transport (24 atoms, 8 bands, 251 irreducible k-points): 6 s on 4 vCPUs (AMD EPYC).", "Together these used 2.7 vCPU-hours."]}}